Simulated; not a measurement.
{"material": "amorphous Al₀.₉Si₀.₁O₁.₃₃N₀.₁₅ on GaN", "family": "amorphous insulators on GaN and silicon carbide", "design": {"channel": "GaN", "host": "Al", "guest": "Si", "share": 0.1, "nitrogen": 0.1}, "what": "one periodic stack of amorphous Al₀.₉Si₀.₁O₁.₃₃N₀.₁₅ and GaN(0001), with two interfaces", "formula": "Al46Ga120H18N128O76Si5", "method": "Quenched from the melt with the learned potential PET-MAD, and partly relaxed in r²SCAN with the channel's inner planes held. The barriers use this stack's line-up, HSE06 edges for the channel, and dielectric-dependent PBE0 edges for the vibrating glass. The channel is two mirrored halves, whose backs are capped with hydrogen and face each other across a gap.", "check_against_measurements": {"summary": "Barriers for holes were compared with 18 photoemission values from three groups, mostly of simple oxides on GaN. A change of insulator within one group's values was 0.63 eV off, against 1.03 eV for predicting no change, but among the metal oxides alone it was hardly better than predicting no change. Barriers for electrons failed the same check (1.6 eV off, no better than no change), and oxynitrides, the interface's own dipole and the other properties are unchecked.", "properties": {"barrier for holes": {"bar": "missed, with an error in a change of 0.63 eV, where 0.5 was allowed and predicting no change gives 1.03", "least_change_taken_as_resolved": "0.65 eV"}}, "failed": {"barrier for electrons": "an error in a change of 1.63 eV, against a bar of 0.50 and 1.60 for predicting no change"}}, "known_limit": "Against 12 measured cases on GaN and SiC, ten of this method's conduction edges were within about 0.8 eV, as often high as low. MgO's was about 3 eV too low, and that of an oxide of Al and Ti 1.5 eV too high. So a change in the barrier for electrons between insulators was no better than predicting none.", "caveats": ["By our own rule, a cell is partly crystallised if its cations' strongest Bragg peak is over half a perfect crystal's. Glassy ones have 0.15 to 0.4 of it, and some lie between.", "The hybrid's gaps of these glasses can miss those of real films by about 2 eV either way. Silica's is 9.9 eV against a measured 8.9 (Afanas'ev and Stesmans, 2000), and MgO's barriers on GaN are 2.3 eV for holes and 0.1 for electrons, against a measured 1.2 and 2.8 (Supardan and colleagues, 2019)."], "against_photoemission": "This very pair wasn't compared. In the check's Al₂O₃ on GaN, the insulator's conduction edge over the channel's valence edge is 0.13 eV above the median of 3 series of measurements (whose values span 0.8 eV), and the barrier for holes is within 0.1 eV of the median of 2 series of measurements (whose values span 0.8 eV). Nitrogen moves the valence edge, and this design may miss by another amount.", "quench_ps": 13.8, "partly_crystallised": false, "strongest_bragg_peak_of_the_cations": 0.245, "barriers_ev": {"electrons": 2.619, "holes": 0.809}, "r2scan_gap_at_one_k_point_ev": 0.776, "largest_force_left_ev_angstrom": 0.306, "structure_from_learned_potential": {"lattice_angstrom": [[9.567, 5.524, 0.0], [-9.567, 5.524, 0.0], [0.0, 0.0, 45.501]], "sites_fractional": [["Ga", 0.007, 0.5141, 0.6187], ["Ga", 0.1701, 0.8422, 0.6186], ["Ga", 0.9984, 0.004, 0.6165], ["Ga", 0.1678, 0.3349, 0.6178], ["Ga", 0.3314, 0.6625, 0.6124], ["Ga", 0.3393, 0.1725, 0.6167], ["Ga", 0.5048, 0.5007, 0.6183], ["Ga", 0.6663, 0.8345, 0.6133], ["Ga", 0.5032, 0.9967, 0.6165], ["Ga", 0.6651, 0.3317, 0.6172], ["Ga", 0.8343, 0.6703, 0.6181], ["Ga", 0.835, 0.173, 0.614], ["N", 0.1692, 0.6761, 0.602], ["N", 0.338, 0.0029, 0.6038], ["N", 0.1684, 0.1666, 0.6032], ["N", 0.3358, 0.4956, 0.6023], ["N", 0.4991, 0.8319, 0.6008], ["N", 0.5033, 0.3347, 0.6018], ["N", 0.6697, 0.6675, 0.6023], ["N", 0.8336, 0.0043, 0.6012], ["N", 0.6654, 0.167, 0.6021], ["N", 0.8337, 0.5021, 0.6051], ["N", 0.0016, 0.8373, 0.6034], ["N", 0.0032, 0.3443, 0.603], ["Ga", 0.1661, 0.668, 0.5594], ["Ga", 0.3335, 0.9999, 0.5602], ["Ga", 0.167, 0.1666, 0.56], ["Ga", 0.334, 0.4981, 0.5596], ["Ga", 0.5, 0.8337, 0.5585], ["Ga", 0.5004, 0.3336, 0.5595], ["Ga", 0.6669, 0.6656, 0.5596], ["Ga", 0.8338, 0.0006, 0.5587], ["Ga", 0.666, 0.1668, 0.5593], ["Ga", 0.8335, 0.5003, 0.5606], ["Ga", 0.0003, 0.8338, 0.5601], ["Ga", 0.0014, 0.336, 0.5599], ["N", 0.0, 0.5, 0.5455], ["N", 0.1667, 0.8333, 0.5455], ["N", 0.0, 0.0, 0.5455], ["N", 0.1667, 0.3333, 0.5455], ["N", 0.3333, 0.6667, 0.5455], ["N", 0.3333, 0.1667, 0.5455], ["N", 0.5, 0.5, 0.5455], ["N", 0.6667, 0.8333, 0.5455], ["N", 0.5, 0.0, 0.5455], ["N", 0.6667, 0.3333, 0.5455], ["N", 0.8333, 0.6667, 0.5455], ["N", 0.8333, 0.1667, 0.5455], ["Ga", 0.0, 0.5, 0.5025], ["Ga", 0.1667, 0.8333, 0.5025], ["Ga", 0.0, 0.0, 0.5025], ["Ga", 0.1667, 0.3333, 0.5025], ["Ga", 0.3333, 0.6667, 0.5025], ["Ga", 0.3333, 0.1667, 0.5025], ["Ga", 0.5, 0.5, 0.5025], ["Ga", 0.6667, 0.8333, 0.5025], ["Ga", 0.5, 0.0, 0.5025], ["Ga", 0.6667, 0.3333, 0.5025], ["Ga", 0.8333, 0.6667, 0.5025], ["Ga", 0.8333, 0.1667, 0.5025], ["N", 0.1667, 0.6667, 0.4884], ["N", 0.3333, 1.0, 0.4884], ["N", 0.1667, 0.1667, 0.4884], ["N", 0.3333, 0.5, 0.4884], ["N", 0.5, 0.8333, 0.4884], ["N", 0.5, 0.3333, 0.4884], ["N", 0.6667, 0.6667, 0.4884], ["N", 0.8333, 1.0, 0.4884], ["N", 0.6667, 0.1667, 0.4884], ["N", 0.8333, 0.5, 0.4884], ["N", 0.0, 0.8333, 0.4884], ["N", 1.0, 0.3333, 0.4884], ["Ga", 0.1667, 0.6667, 0.4454], ["Ga", 0.3333, 1.0, 0.4454], ["Ga", 0.1667, 0.1667, 0.4454], ["Ga", 0.3333, 0.5, 0.4454], ["Ga", 0.5, 0.8333, 0.4454], ["Ga", 0.5, 0.3333, 0.4454], ["Ga", 0.6667, 0.6667, 0.4454], ["Ga", 0.8333, 1.0, 0.4454], ["Ga", 0.6667, 0.1667, 0.4454], ["Ga", 0.8333, 0.5, 0.4454], ["Ga", 0.0, 0.8333, 0.4454], ["Ga", 1.0, 0.3333, 0.4454], ["N", 0.0, 0.5, 0.4313], ["N", 0.1667, 0.8333, 0.4313], ["N", 0.0, 0.0, 0.4313], ["N", 0.1667, 0.3333, 0.4313], ["N", 0.3333, 0.6667, 0.4313], ["N", 0.3333, 0.1667, 0.4313], ["N", 0.5, 0.5, 0.4313], ["N", 0.6667, 0.8333, 0.4313], ["N", 0.5, 0.0, 0.4313], ["N", 0.6667, 0.3333, 0.4313], ["N", 0.8333, 0.6667, 0.4313], ["N", 0.8333, 0.1667, 0.4313], ["Ga", 0.0, 0.5, 0.3883], ["Ga", 0.1667, 0.8333, 0.3883], ["Ga", 0.0, 0.0, 0.3883], ["Ga", 0.1667, 0.3333, 0.3883], ["Ga", 0.3333, 0.6667, 0.3883], ["Ga", 0.3333, 0.1667, 0.3883], ["Ga", 0.5, 0.5, 0.3883], ["Ga", 0.6667, 0.8333, 0.3883], ["Ga", 0.5, 0.0, 0.3883], ["Ga", 0.6667, 0.3333, 0.3883], ["Ga", 0.8333, 0.6667, 0.3883], ["Ga", 0.8333, 0.1667, 0.3883], ["N", 0.1667, 0.6667, 0.3742], ["N", 0.3333, 1.0, 0.3742], ["N", 0.1667, 0.1667, 0.3742], ["N", 0.3333, 0.5, 0.3742], ["N", 0.5, 0.8333, 0.3742], ["N", 0.5, 0.3333, 0.3742], ["N", 0.6667, 0.6667, 0.3742], ["N", 0.8333, 1.0, 0.3742], ["N", 0.6667, 0.1667, 0.3742], ["N", 0.8333, 0.5, 0.3742], ["N", 0.0, 0.8333, 0.3742], ["N", 1.0, 0.3333, 0.3742], ["H", 0.3333, 1.0, 0.3518], ["H", 0.1667, 0.1667, 0.3518], ["H", 0.3333, 0.5, 0.3518], ["H", 0.5, 0.8333, 0.3518], ["H", 0.6667, 0.6667, 0.3518], ["H", 0.6667, 0.1667, 0.3518], ["H", 0.8333, 0.5, 0.3518], ["H", 0.0, 0.8333, 0.3518], ["H", 1.0, 0.3333, 0.3518], ["Ga", 0.0017, 0.4973, 0.9993], ["Ga", 0.1734, 0.8376, 0.9996], ["Ga", 0.0026, 0.0, 0.007], ["Ga", 0.1686, 0.3332, 0.0016], ["Ga", 0.3368, 0.6692, 0.0014], ["Ga", 0.3333, 0.1665, 0.9974], ["Ga", 0.5081, 0.4981, 0.9984], ["Ga", 0.6651, 0.8266, 0.0003], ["Ga", 0.5066, 0.0018, 0.0024], ["Ga", 0.6649, 0.329, 0.0007], ["Ga", 0.8432, 0.6594, 0.9977], ["Ga", 0.8399, 0.1716, 0.0059], ["N", 0.167, 0.6677, 0.0137], ["N", 0.3383, 0.0029, 0.0136], ["N", 0.1688, 0.1657, 0.0152], ["N", 0.3412, 0.5018, 0.0123], ["N", 0.5039, 0.8328, 0.0154], ["N", 0.4988, 0.3312, 0.0139], ["N", 0.6761, 0.6645, 0.0124], ["N", 0.8322, 0.9955, 0.0137], ["N", 0.6687, 0.167, 0.0165], ["N", 0.8339, 0.4919, 0.0143], ["N", 0.0037, 0.8328, 0.0135], ["N", 0.0082, 0.3386, 0.0168], ["Ga", 0.1662, 0.6664, 0.0569], ["Ga", 0.3338, 0.0009, 0.0568], ["Ga", 0.1689, 0.168, 0.0581], ["Ga", 0.3352, 0.5006, 0.0566], ["Ga", 0.5003, 0.8334, 0.0579], ["Ga", 0.4997, 0.333, 0.0568], ["Ga", 0.6681, 0.6655, 0.0563], ["Ga", 0.8317, 0.9987, 0.0583], ["Ga", 0.6659, 0.1673, 0.0584], ["Ga", 0.8334, 0.4983, 0.057], ["Ga", 0.0002, 0.8311, 0.0575], ["Ga", 0.002, 0.3358, 0.0585], ["N", 0.0, 0.5, 0.0711], ["N", 0.1667, 0.8333, 0.0711], ["N", 0.0, 0.0, 0.0711], ["N", 0.1667, 0.3333, 0.0711], ["N", 0.3333, 0.6667, 0.0711], ["N", 0.3333, 0.1667, 0.0711], ["N", 0.5, 0.5, 0.0711], ["N", 0.6667, 0.8333, 0.0711], ["N", 0.5, 0.0, 0.0711], ["N", 0.6667, 0.3333, 0.0711], ["N", 0.8333, 0.6667, 0.0711], ["N", 0.8333, 0.1667, 0.0711], ["Ga", 0.0, 0.5, 0.1142], ["Ga", 0.1667, 0.8333, 0.1142], ["Ga", 0.0, 0.0, 0.1142], ["Ga", 0.1667, 0.3333, 0.1142], ["Ga", 0.3333, 0.6667, 0.1142], ["Ga", 0.3333, 0.1667, 0.1142], ["Ga", 0.5, 0.5, 0.1142], ["Ga", 0.6667, 0.8333, 0.1142], ["Ga", 0.5, 0.0, 0.1142], ["Ga", 0.6667, 0.3333, 0.1142], ["Ga", 0.8333, 0.6667, 0.1142], ["Ga", 0.8333, 0.1667, 0.1142], ["N", 0.1667, 0.6667, 0.1282], ["N", 0.3333, 1.0, 0.1282], ["N", 0.1667, 0.1667, 0.1282], ["N", 0.3333, 0.5, 0.1282], ["N", 0.5, 0.8333, 0.1282], ["N", 0.5, 0.3333, 0.1282], ["N", 0.6667, 0.6667, 0.1282], ["N", 0.8333, 1.0, 0.1282], ["N", 0.6667, 0.1667, 0.1282], ["N", 0.8333, 0.5, 0.1282], ["N", 0.0, 0.8333, 0.1282], ["N", 1.0, 0.3333, 0.1282], ["Ga", 0.1667, 0.6667, 0.1712], ["Ga", 0.3333, 1.0, 0.1712], ["Ga", 0.1667, 0.1667, 0.1712], ["Ga", 0.3333, 0.5, 0.1712], ["Ga", 0.5, 0.8333, 0.1712], ["Ga", 0.5, 0.3333, 0.1712], ["Ga", 0.6667, 0.6667, 0.1712], ["Ga", 0.8333, 1.0, 0.1712], ["Ga", 0.6667, 0.1667, 0.1712], ["Ga", 0.8333, 0.5, 0.1712], ["Ga", 0.0, 0.8333, 0.1712], ["Ga", 1.0, 0.3333, 0.1712], ["N", 0.0, 0.5, 0.1853], ["N", 0.1667, 0.8333, 0.1853], ["N", 0.0, 0.0, 0.1853], ["N", 0.1667, 0.3333, 0.1853], ["N", 0.3333, 0.6667, 0.1853], ["N", 0.3333, 0.1667, 0.1853], ["N", 0.5, 0.5, 0.1853], ["N", 0.6667, 0.8333, 0.1853], ["N", 0.5, 0.0, 0.1853], ["N", 0.6667, 0.3333, 0.1853], ["N", 0.8333, 0.6667, 0.1853], ["N", 0.8333, 0.1667, 0.1853], ["Ga", 0.0, 0.5, 0.2283], ["Ga", 0.1667, 0.8333, 0.2283], ["Ga", 0.0, 0.0, 0.2283], ["Ga", 0.1667, 0.3333, 0.2283], ["Ga", 0.3333, 0.6667, 0.2283], ["Ga", 0.3333, 0.1667, 0.2283], ["Ga", 0.5, 0.5, 0.2283], ["Ga", 0.6667, 0.8333, 0.2283], ["Ga", 0.5, 0.0, 0.2283], ["Ga", 0.6667, 0.3333, 0.2283], ["Ga", 0.8333, 0.6667, 0.2283], ["Ga", 0.8333, 0.1667, 0.2283], ["N", 0.1667, 0.6667, 0.2424], ["N", 0.3333, 1.0, 0.2424], ["N", 0.1667, 0.1667, 0.2424], ["N", 0.3333, 0.5, 0.2424], ["N", 0.5, 0.8333, 0.2424], ["N", 0.5, 0.3333, 0.2424], ["N", 0.6667, 0.6667, 0.2424], ["N", 0.8333, 1.0, 0.2424], ["N", 0.6667, 0.1667, 0.2424], ["N", 0.8333, 0.5, 0.2424], ["N", 0.0, 0.8333, 0.2424], ["N", 1.0, 0.3333, 0.2424], ["H", 0.3333, 1.0, 0.2648], ["H", 0.1667, 0.1667, 0.2648], ["H", 0.3333, 0.5, 0.2648], ["H", 0.5, 0.8333, 0.2648], ["H", 0.6667, 0.6667, 0.2648], ["H", 0.6667, 0.1667, 0.2648], ["H", 0.8333, 0.5, 0.2648], ["H", 0.0, 0.8333, 0.2648], ["H", 1.0, 0.3333, 0.2648], ["O", 0.347, 0.8899, 0.7963], ["Al", 0.1775, 0.6745, 0.9461], ["Al", 0.4029, 0.2834, 0.7457], ["N", 0.3175, 0.1744, 0.9565], ["O", 0.3134, 0.3739, 0.7325], ["O", 0.5567, 0.0074, 0.9625], ["O", 0.0607, 0.6217, 0.7663], ["O", 0.0709, 0.0247, 0.93], ["O", 0.8054, 0.6386, 0.7397], ["O", 0.4931, 0.576, 0.8483], ["O", 0.0527, 0.4984, 0.9592], ["O", 0.21, 0.51, 0.706], ["Al", 0.1591, 0.2302, 0.7191], ["O", 0.7853, 0.8628, 0.7066], ["Al", 0.8116, 0.8388, 0.6701], ["O", 0.7336, 0.7683, 0.8663], ["O", 0.5094, 0.7515, 0.7961], ["Al", 0.9655, 0.4527, 0.7837], ["O", 0.5286, 0.8952, 0.9091], ["Al", 0.6188, 0.2995, 0.7866], ["Al", 0.4395, 0.696, 0.832], ["O", 0.5394, 0.979, 0.6567], ["N", 0.2263, 0.4676, 0.8673], ["Al", 0.3551, 0.0236, 0.7728], ["O", 0.1329, 0.3038, 0.9626], ["Al", 0.8783, 0.1481, 0.8949], ["O", 0.6138, 0.7836, 0.9604], ["Al", 0.9501, 0.1947, 0.8236], ["Al", 0.0166, 0.725, 0.6793], ["Al", 0.6355, 0.8279, 0.8861], ["O", 0.5401, 0.1418, 0.7642], ["Al", 0.6366, 0.7187, 0.7806], ["Al", 0.9907, 0.3221, 0.9429], ["O", 0.1829, 0.1134, 0.701], ["O", 0.2389, 0.1786, 0.8581], ["Al", 0.8646, 0.5299, 0.8594], ["Si", 0.106, 0.0342, 0.8396], ["O", 0.9795, 0.2049, 0.8623], ["O", 0.795, 0.3961, 0.787], ["O", 0.027, 0.3896, 0.8142], ["O", 0.303, 0.6285, 0.7535], ["Al", 0.199, 0.6216, 0.6796], ["O", 0.3665, 0.183, 0.6574], ["O", 0.5331, 0.3669, 0.7132], ["O", 0.5008, 0.6995, 0.7016], ["O", 0.2645, 0.8726, 0.7444], ["O", 0.7684, 0.1384, 0.8244], ["O", 0.1891, 0.8423, 0.9584], ["Al", 0.463, 0.9358, 0.8768], ["O", 0.8023, 0.1335, 0.759], ["Si", 0.6764, 0.1963, 0.8394], ["N", 0.2859, 0.1361, 0.7679], ["Al", 0.3632, 0.1983, 0.8873], ["N", 0.0494, 0.6336, 0.8504], ["O", 0.5472, 0.6152, 0.7473], ["Al", 0.1002, 0.0578, 0.7778], ["Al", 0.1376, 0.7476, 0.8832], ["O", 0.0555, 0.1627, 0.7531], ["O", 0.0472, 0.5919, 0.6576], ["Al", 0.7177, 0.3203, 0.8949], ["O", 0.653, 0.8142, 0.654], ["O", 0.8358, 0.5078, 0.9004], ["O", 0.6267, 0.2857, 0.9603], ["Al", 0.5014, 0.8431, 0.9451], ["O", 0.5474, 0.2952, 0.9042], ["Al", 0.6202, 0.6556, 0.9369], ["O", 0.6947, 0.158, 0.7083], ["Al", 0.9305, 0.8986, 0.9015], ["N", 0.8006, 0.2384, 0.9153], ["O", 0.863, 0.7136, 0.6592], ["O", 0.9897, 0.2152, 0.7078], ["N", 0.3223, 0.3292, 0.9055], ["O", 0.3354, 0.6562, 0.6524], ["O", 0.8471, 0.2086, 0.9671], ["O", 0.1298, 0.3058, 0.6564], ["Al", 0.628, 0.8134, 0.7276], ["O", 0.3206, 0.0387, 0.9044], ["O", 0.0137, 0.3823, 0.7516], ["Si", 0.947, 0.216, 0.743], ["Al", 0.6915, 0.1719, 0.9479], ["Al", 0.6672, 0.149, 0.6717], ["Al", 0.8875, 0.6487, 0.9246], ["Al", 0.066, 0.762, 0.7424], ["O", 0.5201, 0.6516, 0.9066], ["O", 0.5244, 0.833, 0.8574], ["O", 0.5523, 0.3944, 0.7681], ["O", 0.192, 0.675, 0.9097], ["O", 0.3388, 0.7934, 0.6924], ["O", 0.1641, 0.8781, 0.66], ["Al", 0.8763, 0.8232, 0.7359], ["Al", 0.3905, 0.5095, 0.8844], ["O", 0.8273, 0.1761, 0.6553], ["O", 0.0074, 0.8217, 0.7098], ["O", 0.0114, 0.9614, 0.868], ["O", 0.0465, 0.244, 0.914], ["O", 0.8026, 0.9677, 0.9016], ["Al", 0.1321, 0.556, 0.7366], ["Al", 0.9749, 0.1732, 0.6696], ["O", 0.8978, 0.6303, 0.9623], ["O", 0.3974, 0.0447, 0.7035], ["O", 0.7003, 0.6742, 0.8096], ["O", 0.2719, 0.666, 0.8229], ["Al", 0.1578, 0.285, 0.8764], ["Al", 0.6438, 0.0943, 0.743], ["Al", 0.2192, 0.8102, 0.8268], ["O", 0.7113, 0.5278, 0.8521], ["O", 0.6434, 0.2899, 0.6584], ["Al", 0.2613, 0.0401, 0.6813], ["O", 0.0831, 0.6491, 0.7104], ["O", 0.5668, 0.2197, 0.8208], ["O", 0.3424, 0.7126, 0.9614], ["Al", 0.3748, 0.5589, 0.7258], ["O", 0.5453, 0.4914, 0.9566], ["O", 0.7916, 0.7375, 0.9241], ["Al", 0.4908, 0.3137, 0.9405], ["Al", 0.184, 0.2194, 0.9353], ["Al", 0.3979, 0.7871, 0.7733], ["O", 0.2936, 0.8632, 0.8631], ["Si", 0.668, 0.6397, 0.8436], ["Al", 0.6353, 0.513, 0.7384], ["O", 0.1613, 0.9373, 0.8239], ["O", 0.536, 0.4821, 0.6565], ["O", 0.0181, 0.8817, 0.7625], ["O", 0.5887, 0.1093, 0.8688], ["O", 0.7505, 0.854, 0.7581], ["Al", 0.5182, 0.3355, 0.6738], ["Al", 0.1341, 0.5202, 0.8419], ["Al", 0.2129, 0.9897, 0.9351], ["Si", 0.383, 0.9057, 0.7183], ["N", 0.0409, 0.0963, 0.8131], ["Al", 0.4878, 0.7923, 0.67], ["N", 0.516, 0.9026, 0.74], ["O", 0.0285, 0.7905, 0.9057], ["O", 0.9486, 0.0052, 0.6569], ["O", 0.7859, 0.3422, 0.8579]]}, "structure_after_r2scan": {"lattice_angstrom": [[9.567, 5.524, 0.0], [-9.567, 5.524, 0.0], [0.0, 0.0, 45.501]], "sites_fractional": [["Ga", 0.0036, 0.5123, 0.6183], ["Ga", 0.1663, 0.8401, 0.6186], ["Ga", 0.9947, 0.0013, 0.6167], ["Ga", 0.1642, 0.3327, 0.6176], ["Ga", 0.328, 0.6609, 0.6124], ["Ga", 0.3361, 0.1706, 0.6168], ["Ga", 0.5021, 0.499, 0.6183], ["Ga", 0.6627, 0.833, 0.6136], ["Ga", 0.5002, 0.9951, 0.6165], ["Ga", 0.6617, 0.33, 0.6175], ["Ga", 0.8306, 0.6686, 0.6179], ["Ga", 0.8325, 0.1715, 0.6145], ["N", 0.1661, 0.6746, 0.6017], ["N", 0.3351, 0.0011, 0.6038], ["N", 0.1652, 0.1641, 0.6032], ["N", 0.3332, 0.4942, 0.6024], ["N", 0.4961, 0.8304, 0.6007], ["N", 0.5005, 0.3327, 0.6017], ["N", 0.6666, 0.6665, 0.6021], ["N", 0.8305, 0.0028, 0.6012], ["N", 0.663, 0.1657, 0.6022], ["N", 0.8302, 0.5004, 0.6049], ["N", 0.9985, 0.8355, 0.6032], ["N", 0.9997, 0.3427, 0.6028], ["Ga", 0.1658, 0.668, 0.5594], ["Ga", 0.3333, 0.9998, 0.5604], ["Ga", 0.1666, 0.1663, 0.5602], ["Ga", 0.3337, 0.4979, 0.5597], ["Ga", 0.4998, 0.8336, 0.5586], ["Ga", 0.5002, 0.3334, 0.5597], ["Ga", 0.6666, 0.6656, 0.5597], ["Ga", 0.8334, 0.0005, 0.559], ["Ga", 0.6659, 0.1667, 0.5595], ["Ga", 0.8329, 0.5, 0.5607], ["Ga", 1.0, 0.8337, 0.5602], ["Ga", 0.0007, 0.3357, 0.56], ["N", 0.0, 0.5, 0.5455], ["N", 0.1667, 0.8333, 0.5455], ["N", 0.0, 0.0, 0.5455], ["N", 0.1667, 0.3333, 0.5455], ["N", 0.3333, 0.6667, 0.5455], ["N", 0.3333, 0.1667, 0.5455], ["N", 0.5, 0.5, 0.5455], ["N", 0.6667, 0.8333, 0.5455], ["N", 0.5, 0.0, 0.5455], ["N", 0.6667, 0.3333, 0.5455], ["N", 0.8333, 0.6667, 0.5455], ["N", 0.8333, 0.1667, 0.5455], ["Ga", 0.0, 0.5, 0.5025], ["Ga", 0.1667, 0.8333, 0.5025], ["Ga", 0.0, 0.0, 0.5025], ["Ga", 0.1667, 0.3333, 0.5025], ["Ga", 0.3333, 0.6667, 0.5025], ["Ga", 0.3333, 0.1667, 0.5025], ["Ga", 0.5, 0.5, 0.5025], ["Ga", 0.6667, 0.8333, 0.5025], ["Ga", 0.5, 0.0, 0.5025], ["Ga", 0.6667, 0.3333, 0.5025], ["Ga", 0.8333, 0.6667, 0.5025], ["Ga", 0.8333, 0.1667, 0.5025], ["N", 0.1667, 0.6667, 0.4884], ["N", 0.3333, 1.0, 0.4884], ["N", 0.1667, 0.1667, 0.4884], ["N", 0.3333, 0.5, 0.4884], ["N", 0.5, 0.8333, 0.4884], ["N", 0.5, 0.3333, 0.4884], ["N", 0.6667, 0.6667, 0.4884], ["N", 0.8333, 1.0, 0.4884], ["N", 0.6667, 0.1667, 0.4884], ["N", 0.8333, 0.5, 0.4884], ["N", 0.0, 0.8333, 0.4884], ["N", 1.0, 0.3333, 0.4884], ["Ga", 0.1667, 0.6667, 0.4454], ["Ga", 0.3333, 1.0, 0.4454], ["Ga", 0.1667, 0.1667, 0.4454], ["Ga", 0.3333, 0.5, 0.4454], ["Ga", 0.5, 0.8333, 0.4454], ["Ga", 0.5, 0.3333, 0.4454], ["Ga", 0.6667, 0.6667, 0.4454], ["Ga", 0.8333, 1.0, 0.4454], ["Ga", 0.6667, 0.1667, 0.4454], ["Ga", 0.8333, 0.5, 0.4454], ["Ga", 0.0, 0.8333, 0.4454], ["Ga", 1.0, 0.3333, 0.4454], ["N", 0.0, 0.5, 0.4313], ["N", 0.1667, 0.8333, 0.4313], ["N", 0.0, 0.0, 0.4313], ["N", 0.1667, 0.3333, 0.4313], ["N", 0.3333, 0.6667, 0.4313], ["N", 0.3333, 0.1667, 0.4313], ["N", 0.5, 0.5, 0.4313], ["N", 0.6667, 0.8333, 0.4313], ["N", 0.5, 0.0, 0.4313], ["N", 0.6667, 0.3333, 0.4313], ["N", 0.8333, 0.6667, 0.4313], ["N", 0.8333, 0.1667, 0.4313], ["Ga", 0.0, 0.5, 0.3883], ["Ga", 0.1667, 0.8333, 0.3883], ["Ga", 0.0, 0.0, 0.3883], ["Ga", 0.1667, 0.3333, 0.3883], ["Ga", 0.3333, 0.6667, 0.3883], ["Ga", 0.3333, 0.1667, 0.3883], ["Ga", 0.5, 0.5, 0.3883], ["Ga", 0.6667, 0.8333, 0.3883], ["Ga", 0.5, 0.0, 0.3883], ["Ga", 0.6667, 0.3333, 0.3883], ["Ga", 0.8333, 0.6667, 0.3883], ["Ga", 0.8333, 0.1667, 0.3883], ["N", 0.1667, 0.6667, 0.3742], ["N", 0.3333, 1.0, 0.3742], ["N", 0.1667, 0.1667, 0.3742], ["N", 0.3333, 0.5, 0.3742], ["N", 0.5, 0.8333, 0.3742], ["N", 0.5, 0.3333, 0.3742], ["N", 0.6667, 0.6667, 0.3742], ["N", 0.8333, 1.0, 0.3742], ["N", 0.6667, 0.1667, 0.3742], ["N", 0.8333, 0.5, 0.3742], ["N", 0.0, 0.8333, 0.3742], ["N", 1.0, 0.3333, 0.3742], ["H", 0.3333, 1.0, 0.3518], ["H", 0.1667, 0.1667, 0.3518], ["H", 0.3333, 0.5, 0.3518], ["H", 0.5, 0.8333, 0.3518], ["H", 0.6667, 0.6667, 0.3518], ["H", 0.6667, 0.1667, 0.3518], ["H", 0.8333, 0.5, 0.3518], ["H", 0.0, 0.8333, 0.3518], ["H", 1.0, 0.3333, 0.3518], ["Ga", 0.0004, 0.4972, 0.9991], ["Ga", 0.1715, 0.8381, 0.9981], ["Ga", 0.0017, 0.0005, 0.0053], ["Ga", 0.1667, 0.3317, 0.0006], ["Ga", 0.3347, 0.6689, 0.0013], ["Ga", 0.3319, 0.1702, 0.9965], ["Ga", 0.506, 0.4974, 0.9976], ["Ga", 0.6629, 0.8271, 0.9996], ["Ga", 0.5044, 0.0024, 0.0022], ["Ga", 0.6641, 0.33, 0.0009], ["Ga", 0.8393, 0.6594, 0.9979], ["Ga", 0.8382, 0.1718, 0.0054], ["N", 0.1656, 0.6683, 0.0135], ["N", 0.3358, 0.003, 0.0129], ["N", 0.166, 0.1654, 0.0152], ["N", 0.3391, 0.5013, 0.0121], ["N", 0.5023, 0.8331, 0.0152], ["N", 0.4997, 0.3335, 0.0143], ["N", 0.6729, 0.6653, 0.0125], ["N", 0.831, 0.9956, 0.0134], ["N", 0.6672, 0.1671, 0.0165], ["N", 0.8337, 0.4931, 0.0144], ["N", 0.0023, 0.833, 0.013], ["N", 0.0069, 0.3386, 0.0165], ["Ga", 0.1659, 0.6667, 0.0566], ["Ga", 0.3332, 0.0011, 0.0562], ["Ga", 0.1683, 0.1679, 0.0577], ["Ga", 0.3349, 0.5002, 0.0562], ["Ga", 0.5002, 0.8335, 0.0576], ["Ga", 0.4997, 0.3335, 0.0566], ["Ga", 0.6674, 0.6655, 0.056], ["Ga", 0.8319, 0.9986, 0.0578], ["Ga", 0.6657, 0.1674, 0.0583], ["Ga", 0.8334, 0.4984, 0.0568], ["Ga", 0.0003, 0.8315, 0.057], ["Ga", 0.0021, 0.336, 0.0581], ["N", 0.0, 0.5, 0.0711], ["N", 0.1667, 0.8333, 0.0711], ["N", 0.0, 0.0, 0.0711], ["N", 0.1667, 0.3333, 0.0711], ["N", 0.3333, 0.6667, 0.0711], ["N", 0.3333, 0.1667, 0.0711], ["N", 0.5, 0.5, 0.0711], ["N", 0.6667, 0.8333, 0.0711], ["N", 0.5, 0.0, 0.0711], ["N", 0.6667, 0.3333, 0.0711], ["N", 0.8333, 0.6667, 0.0711], ["N", 0.8333, 0.1667, 0.0711], ["Ga", 0.0, 0.5, 0.1142], ["Ga", 0.1667, 0.8333, 0.1142], ["Ga", 0.0, 0.0, 0.1142], ["Ga", 0.1667, 0.3333, 0.1142], ["Ga", 0.3333, 0.6667, 0.1142], ["Ga", 0.3333, 0.1667, 0.1142], ["Ga", 0.5, 0.5, 0.1142], ["Ga", 0.6667, 0.8333, 0.1142], ["Ga", 0.5, 0.0, 0.1142], ["Ga", 0.6667, 0.3333, 0.1142], ["Ga", 0.8333, 0.6667, 0.1142], ["Ga", 0.8333, 0.1667, 0.1142], ["N", 0.1667, 0.6667, 0.1282], ["N", 0.3333, 1.0, 0.1282], ["N", 0.1667, 0.1667, 0.1282], ["N", 0.3333, 0.5, 0.1282], ["N", 0.5, 0.8333, 0.1282], ["N", 0.5, 0.3333, 0.1282], ["N", 0.6667, 0.6667, 0.1282], ["N", 0.8333, 1.0, 0.1282], ["N", 0.6667, 0.1667, 0.1282], ["N", 0.8333, 0.5, 0.1282], ["N", 0.0, 0.8333, 0.1282], ["N", 1.0, 0.3333, 0.1282], ["Ga", 0.1667, 0.6667, 0.1712], ["Ga", 0.3333, 1.0, 0.1712], ["Ga", 0.1667, 0.1667, 0.1712], ["Ga", 0.3333, 0.5, 0.1712], ["Ga", 0.5, 0.8333, 0.1712], ["Ga", 0.5, 0.3333, 0.1712], ["Ga", 0.6667, 0.6667, 0.1712], ["Ga", 0.8333, 1.0, 0.1712], ["Ga", 0.6667, 0.1667, 0.1712], ["Ga", 0.8333, 0.5, 0.1712], ["Ga", 0.0, 0.8333, 0.1712], ["Ga", 1.0, 0.3333, 0.1712], ["N", 0.0, 0.5, 0.1853], ["N", 0.1667, 0.8333, 0.1853], ["N", 0.0, 0.0, 0.1853], ["N", 0.1667, 0.3333, 0.1853], ["N", 0.3333, 0.6667, 0.1853], ["N", 0.3333, 0.1667, 0.1853], ["N", 0.5, 0.5, 0.1853], ["N", 0.6667, 0.8333, 0.1853], ["N", 0.5, 0.0, 0.1853], ["N", 0.6667, 0.3333, 0.1853], ["N", 0.8333, 0.6667, 0.1853], ["N", 0.8333, 0.1667, 0.1853], ["Ga", 0.0, 0.5, 0.2283], ["Ga", 0.1667, 0.8333, 0.2283], ["Ga", 0.0, 0.0, 0.2283], ["Ga", 0.1667, 0.3333, 0.2283], ["Ga", 0.3333, 0.6667, 0.2283], ["Ga", 0.3333, 0.1667, 0.2283], ["Ga", 0.5, 0.5, 0.2283], ["Ga", 0.6667, 0.8333, 0.2283], ["Ga", 0.5, 0.0, 0.2283], ["Ga", 0.6667, 0.3333, 0.2283], ["Ga", 0.8333, 0.6667, 0.2283], ["Ga", 0.8333, 0.1667, 0.2283], ["N", 0.1667, 0.6667, 0.2424], ["N", 0.3333, 1.0, 0.2424], ["N", 0.1667, 0.1667, 0.2424], ["N", 0.3333, 0.5, 0.2424], ["N", 0.5, 0.8333, 0.2424], ["N", 0.5, 0.3333, 0.2424], ["N", 0.6667, 0.6667, 0.2424], ["N", 0.8333, 1.0, 0.2424], ["N", 0.6667, 0.1667, 0.2424], ["N", 0.8333, 0.5, 0.2424], ["N", 0.0, 0.8333, 0.2424], ["N", 1.0, 0.3333, 0.2424], ["H", 0.3333, 1.0, 0.2648], ["H", 0.1667, 0.1667, 0.2648], ["H", 0.3333, 0.5, 0.2648], ["H", 0.5, 0.8333, 0.2648], ["H", 0.6667, 0.6667, 0.2648], ["H", 0.6667, 0.1667, 0.2648], ["H", 0.8333, 0.5, 0.2648], ["H", 0.0, 0.8333, 0.2648], ["H", 1.0, 0.3333, 0.2648], ["O", 0.3337, 0.8882, 0.7955], ["Al", 0.175, 0.6689, 0.945], ["Al", 0.3914, 0.2819, 0.7464], ["N", 0.3214, 0.2045, 0.9576], ["O", 0.2996, 0.3685, 0.7327], ["O", 0.5521, 0.0084, 0.9624], ["O", 0.0448, 0.6161, 0.7656], ["O", 0.0601, 0.0219, 0.9303], ["O", 0.7922, 0.6351, 0.7392], ["O", 0.4896, 0.5812, 0.8487], ["O", 0.0451, 0.4978, 0.9586], ["O", 0.1976, 0.507, 0.7055], ["Al", 0.1457, 0.217, 0.7214], ["O", 0.7712, 0.8582, 0.7066], ["Al", 0.8024, 0.8344, 0.6705], ["O", 0.7253, 0.7776, 0.8677], ["O", 0.4922, 0.7428, 0.7965], ["Al", 0.9494, 0.4464, 0.7826], ["O", 0.5091, 0.8924, 0.9089], ["Al", 0.6038, 0.2936, 0.7865], ["Al", 0.4159, 0.6842, 0.8321], ["O", 0.5345, 0.9765, 0.6566], ["N", 0.2219, 0.4686, 0.8638], ["Al", 0.3373, 0.0184, 0.7716], ["O", 0.1215, 0.3006, 0.9622], ["Al", 0.8684, 0.1549, 0.8943], ["O", 0.614, 0.7897, 0.9594], ["Al", 0.9338, 0.1865, 0.8232], ["Al", 0.0076, 0.7237, 0.6792], ["Al", 0.6093, 0.828, 0.8855], ["O", 0.5238, 0.1382, 0.7635], ["Al", 0.6259, 0.7196, 0.7815], ["Al", 0.9831, 0.3199, 0.9427], ["O", 0.1654, 0.1099, 0.6988], ["O", 0.2221, 0.1674, 0.8584], ["Al", 0.8511, 0.5239, 0.8587], ["Si", 0.0928, 0.0263, 0.8392], ["O", 0.9694, 0.2039, 0.8619], ["O", 0.7793, 0.3897, 0.7863], ["O", 0.0101, 0.3792, 0.8126], ["O", 0.288, 0.6237, 0.7531], ["Al", 0.1898, 0.6199, 0.6793], ["O", 0.3607, 0.1809, 0.6574], ["O", 0.5224, 0.3644, 0.7136], ["O", 0.4881, 0.693, 0.7016], ["O", 0.249, 0.868, 0.7437], ["O", 0.7519, 0.1305, 0.8253], ["O", 0.1773, 0.8311, 0.957], ["Al", 0.4411, 0.9336, 0.8768], ["O", 0.7879, 0.1297, 0.7594], ["Si", 0.6593, 0.1897, 0.8396], ["N", 0.2674, 0.1307, 0.7663], ["Al", 0.348, 0.1953, 0.8882], ["N", 0.0344, 0.6212, 0.8494], ["O", 0.5346, 0.6133, 0.7478], ["Al", 0.0838, 0.0499, 0.7784], ["Al", 0.1286, 0.7233, 0.8821], ["O", 0.0378, 0.1559, 0.7541], ["O", 0.041, 0.5922, 0.6567], ["Al", 0.704, 0.3189, 0.8949], ["O", 0.6438, 0.8089, 0.654], ["O", 0.8247, 0.5073, 0.8998], ["O", 0.625, 0.2886, 0.9607], ["Al", 0.4957, 0.8445, 0.945], ["O", 0.5353, 0.2951, 0.9047], ["Al", 0.6156, 0.6593, 0.9358], ["O", 0.6844, 0.1523, 0.7086], ["Al", 0.8788, 0.8836, 0.8946], ["N", 0.7911, 0.2417, 0.9152], ["O", 0.8549, 0.7108, 0.6587], ["O", 0.9791, 0.2081, 0.7082], ["N", 0.3057, 0.3285, 0.9035], ["O", 0.3274, 0.6547, 0.6521], ["O", 0.8401, 0.2081, 0.9669], ["O", 0.1215, 0.3017, 0.6556], ["Al", 0.6129, 0.8053, 0.7281], ["O", 0.3066, 0.0335, 0.9044], ["O", 0.997, 0.3777, 0.7504], ["Si", 0.9317, 0.2106, 0.7429], ["Al", 0.6859, 0.1734, 0.9478], ["Al", 0.6625, 0.146, 0.672], ["Al", 0.8798, 0.6475, 0.9241], ["Al", 0.0511, 0.7573, 0.7419], ["O", 0.5093, 0.6527, 0.9065], ["O", 0.4992, 0.8263, 0.857], ["O", 0.539, 0.3921, 0.7689], ["O", 0.1959, 0.6632, 0.9087], ["O", 0.3287, 0.7915, 0.6919], ["O", 0.1556, 0.8774, 0.6597], ["Al", 0.8623, 0.8197, 0.7359], ["Al", 0.3791, 0.5081, 0.8838], ["O", 0.8227, 0.173, 0.6556], ["O", 0.9939, 0.8188, 0.7094], ["O", 0.9988, 0.9393, 0.8672], ["O", 0.035, 0.244, 0.9136], ["O", 0.779, 0.9721, 0.8997], ["Al", 0.1178, 0.5517, 0.736], ["Al", 0.971, 0.1686, 0.6701], ["O", 0.8796, 0.6278, 0.9616], ["O", 0.3855, 0.041, 0.7034], ["O", 0.7033, 0.6941, 0.8108], ["O", 0.2528, 0.6613, 0.8202], ["Al", 0.1496, 0.2861, 0.8753], ["Al", 0.6295, 0.0888, 0.7432], ["Al", 0.2043, 0.8059, 0.8254], ["O", 0.7068, 0.5372, 0.852], ["O", 0.6376, 0.2864, 0.6585], ["Al", 0.2513, 0.0386, 0.6812], ["O", 0.0708, 0.6461, 0.7097], ["O", 0.5513, 0.2138, 0.8206], ["O", 0.3391, 0.7106, 0.9614], ["Al", 0.3595, 0.553, 0.7258], ["O", 0.549, 0.5001, 0.9561], ["O", 0.7856, 0.7376, 0.9213], ["Al", 0.4924, 0.3202, 0.9416], ["Al", 0.1785, 0.2162, 0.9353], ["Al", 0.3817, 0.7796, 0.7739], ["O", 0.2735, 0.8546, 0.8624], ["Si", 0.6631, 0.6487, 0.844], ["Al", 0.6225, 0.5104, 0.739], ["O", 0.1466, 0.9318, 0.8219], ["O", 0.5329, 0.4783, 0.6562], ["O", 0.0037, 0.8759, 0.7623], ["O", 0.5706, 0.1051, 0.8691], ["O", 0.7375, 0.8513, 0.7581], ["Al", 0.512, 0.3325, 0.6743], ["Al", 0.1188, 0.5116, 0.8393], ["Al", 0.1606, 0.9391, 0.9266], ["Si", 0.3702, 0.9014, 0.7183], ["N", 0.0244, 0.0881, 0.8136], ["Al", 0.4792, 0.7888, 0.6703], ["N", 0.5016, 0.8967, 0.7399], ["O", 0.0361, 0.7789, 0.9072], ["O", 0.9391, 0.9995, 0.6566], ["O", 0.7679, 0.3375, 0.8577]]}, "definitions": "The barrier for holes is the channel's valence edge less the insulator's, and that for electrons is the insulator's conduction edge less the channel's. By our own rule, the glass's valence edge passes over one filled level for every 20 anions, which in oxides usually puts it 0.2 to 0.7 eV under the highest, and with nitrogen can put it further. Its conduction edge passes over up to as many empty levels that are spread over fewer than ten atoms.", "run_times": ["r²SCAN and HSE06 on the channel's crystal (4 atoms): 11 s on 16 vCPUs (Intel Xeon).", "melt, quench and vibrations of the glass with PET-MAD, 6 runs (124 atoms): 2,139 to 3,249 s each on 4 vCPUs (AMD EPYC).", "r²SCAN relaxation of the glass in the DFT code, 6 runs (124 atoms): 115 to 525 s each on 16 vCPUs (AMD EPYC, Intel Xeon).", "levels of the glass in the DFT code, once with HSE06 and twice with dielectric-dependent PBE0, 6 runs (124 atoms): 134 to 297 s each on 16 vCPUs (AMD EPYC).", "melt and quench of the insulator on the channel with PET-MAD, 10 runs (303 atoms): 1,442 to 3,400 s each on 16 vCPUs (AMD EPYC).", "r²SCAN relaxation of the stack in the DFT code, 10 runs (393 atoms): 274 to 1,397 s each on 16 vCPUs (AMD EPYC, Intel Xeon)."]}